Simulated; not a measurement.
{"formula": "NaYbP2S6", "space_group": "P-1", "property": "relaxed structure and ground state", "method": {"name": "r²SCAN", "program": "VASP 6.6.1", "in_general": "The crystal is relaxed with density functional theory in VASP, a plane-wave PAW code, using r²SCAN, a meta-GGA functional, with spin. DFT starts from a learned potential's guess (PET-MAD or PET-OMat) where that lies near the starting structure, and from the starting structure too where the guess goes far. A few collinear magnetic orders are tried wherever a moment survives, and the relaxation keeps the starting symmetry unless such an order lowers it. All this is at 0 K, for perfectly ordered crystals, without zero-point energy, spin–orbit coupling, a Hubbard U or long-range dispersion forces. VASP gives the energies, forces and stresses, and our own optimiser moves the atoms and the cell, with the stress corrected for the finite cutoff.", "caveats": ["r²SCAN binds trivalent Yb too weakly, by about 0.6 eV for each Yb atom beyond its usual error, and divalent YbCl₂ by 0.4, in our tests against measurement. It also puts Yb's filled 4f levels too high, which narrows the gap of a compound of divalent Yb or closes it.", "The ground state's runs didn't search the filling of the open d or f shell, so a state of lower energy, perhaps with a gap, may have been missed."]}, "notes": ["r²SCAN binds trivalent Yb too weakly, by about 0.6 eV for each Yb atom beyond its usual error, and divalent YbCl₂ by 0.4, in our tests against measurement. It also puts Yb's filled 4f levels too high, which narrows the gap of a compound of divalent Yb or closes it."], "structure": {"cell": {"a": 6.926, "b": 7.125, "c": 9.169, "alpha": 86.97, "beta": 87.92, "gamma": 88.34}, "sites": [["Na", "2i", 0.0331, 0.1058, 0.2164], ["Yb", "2i", 0.4781, 0.6177, 0.2467], ["P", "2i", 0.1503, 0.5368, 0.5278], ["P", "2i", 0.4343, 0.8911, 0.9354], ["S", "2i", 0.1498, 0.5334, 0.7476], ["S", "2i", 0.2058, 0.7964, 0.0599], ["S", "2i", 0.2005, 0.7885, 0.4265], ["S", "2i", 0.3303, 0.3357, 0.4472], ["S", "2i", 0.3571, 0.3162, 0.0634], ["S", "2i", 0.3689, 0.0196, 0.7428]], "relaxed_in": "r²SCAN", "starting_structure": "a measured one from the Crystallography Open Database", "before_relaxation": {"space_group": "P-1", "cell": {"a": 6.824, "b": 7.037, "c": 9.107, "alpha": 87.17, "beta": 87.62, "gamma": 88.3}, "sites": [["Na", "2i", 0.0317, 0.1023, 0.2323], ["Yb", "2i", 0.4727, 0.6186, 0.2441], ["P", "2i", 0.15, 0.536, 0.5269], ["P", "2i", 0.4341, 0.8913, 0.9355], ["S", "2i", 0.153, 0.5268, 0.7489], ["S", "2i", 0.2023, 0.7959, 0.059], ["S", "2i", 0.2029, 0.7916, 0.4293], ["S", "2i", 0.3329, 0.3335, 0.4425], ["S", "2i", 0.3536, 0.3193, 0.0595], ["S", "2i", 0.3762, 0.0191, 0.7402]]}}, "values": {"volume_Å3_per_atom": 22.57, "density_g_per_cm3": 3.31, "formation_energy_eV_per_atom": -0.983, "cohesive_energy_eV_per_atom": 3.73, "band_gap_eV": 0.0, "magnetic_order": "ferromagnetic", "net_spin_moment_μB_per_formula_unit": 1.0, "largest_atomic_spin_moment_μB": 0.68}, "measured": ["Measured at an unlisted temperature: a = 6.824 Å, b = 7.037 Å, c = 9.107 Å, α = 87.17°, β = 87.62° and γ = 88.30° (Goh et al., Journal of Solid State Chemistry 160, 195, 2001; COD 1526108). The relaxed volume is 3.5% larger. In the measured cell, the relaxed fractional coordinates put every atom within 0.15 Å of its measured place."], "notes_on_the_results": {"notes": ["Relaxed NaYbP₂S₆: space group P-1, 20 atoms in the primitive cell, 22.57 Å³ per atom, 3.31 g/cm³", "Neighbours: Na has 7 S (6 at 2.86 to 3.12 and 1 at 3.50 Å) [1 more S at 3.70 Å]. Yb has 8 S at 2.77 to 3.18 Å. P1 and P2 have 3 S at 2.01 to 2.04 Å and 1 P at 2.23 to 2.24 Å. S1, S3 and S6 have 1 P at 2.01 Å, 1 Yb at 2.77 to 2.83 Å and 1 Na at 2.86 to 3.12 Å. S2 has 1 P at 2.03 Å, 1 Yb at 2.82 Å and 2 Na at 2.90 and 3.11 Å. S4 has 1 P at 2.02 Å, 2 Yb at 2.84 and 3.18 Å and 1 Na at 3.50 Å. S5 has 1 P at 2.04 Å, 2 Yb at 2.95 and 3.04 Å and 1 Na at 3.00 Å. The shortest Yb–P distance is 3.39 Å and Na–P 3.57 Å.", "DFT ends in this structure both from the starting structure and from a learned potential's guess.", "Formation energy: −0.983 eV per atom, from bcc Na (space group Im-3m), fcc Yb (space group Fm-3m), black P (space group Cmce; measured enthalpies usually start from red P or else from white P, which lies higher) and orthorhombic S₈ (space group Fddd).", "Magnetism: undecided, since the lowest states are too close to rank with confidence. One has opposed spins and no net moment, and the results here are for another, which is ferromagnetic, with a net moment of 1.00 μB per formula unit (μ₀M = 0.052 T). The moments within atomic spheres, whose radii are about 0.4 of each atom's shortest bond and so grow with it, are Yb 0.68, S3 0.06 μB.", "This is the lowest state found from three collinear starts (15 more did not converge). On the structure relaxed from parallel spins, rougher runs with fewer k-points give the states these energies in meV per Yb, by the share of Yb–Yb pairs that are opposed: parallel, 0; all at 4.85 Å, +2.9; no moments, +276. With each relaxed and with the full k-points, the best other state lies 2.2 meV per Yb higher.", "Band gap (r²SCAN): none, so it is a metal. The density of states at the Fermi level, averaged over about 0.1 eV, is 0.52 per eV per atom. Its spin polarisation is 80%, in favour of the minority spin. It is on the verge of being a half-metal, and isn't counted as one: the majority spin has a gap of 3.18 eV, with the Fermi level within 0.05 eV of its lower edge."]}, "run_times": {"this_calculation": ["VASP, r²SCAN single point, 5 runs (20 atoms, light settings): from 8.2 min (12 k-points, spin-polarised) to 2.9 h (60 k-points, spin-polarised) on 16 vCPUs, summing to 6.6 h.", "VASP, r²SCAN single point, 2 runs (20 atoms, 108 k-points, spin-polarised): 52 min to 5.8 h each on 32 vCPUs (AMD EPYC).", "The learned potential PET-OMat, finite-difference Hessian to precondition DFT's relaxation, 4 runs (20 atoms): 9 to 15 s each on 4 vCPUs, summing to 48 s.", "VASP, r²SCAN relaxation, 4 runs (20 atoms, spin-polarised): from 3.4 h (24 k-points, 11 steps) to 8.9 h (108 k-points, 8 steps) on 32 vCPUs (AMD EPYC), summing to 26 h.", "VASP, r²SCAN single point, unfinished, 15 runs (40 atoms, spin-polarised, light settings): from 6.0 h to 6.0 h (both of those: 32 k-points) on 16 vCPUs, summing to 90 h.", "VASP, r²SCAN single point with band energies, 2 runs (20 atoms, 108 k-points, spin-polarised): 3.4 h (bands at 243 k-points) and 6.4 h (bands at 213 k-points) on 32 vCPUs.", "VASP, r²SCAN single point with band energies, unfinished (20 atoms, 108 k-points, spin-polarised): 10 h on 32 vCPUs (AMD EPYC).", "Together these used 3233 vCPU-hours."]}}